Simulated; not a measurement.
{"formula": "Hf2CuAl3", "space_group": "R-3m", "property": "a calculation that gave no result", "of": {"calculation": "magnetocrystalline anisotropy", "settings": {"functional": "r2SCAN", "self-consistent": false}}, "method": {"name": "magnetocrystalline anisotropy, for the crystal as relaxed in r²SCAN", "program": "dft"}, "caution": "The crystal's structure or ground state is in some doubt; see the notes after the results.", "structure": {"cell": {"a": 5.243, "c": 12.404}, "sites": [["Hf", "6c", 0, 0, 0.3752], ["Cu", "3a", 0, 0, 0], ["Al", "9d", 0.5, 0, 0.5]], "relaxed_in": "r²SCAN", "starting_structure": "a calculated one from the Materials Project"}, "ground_state": {"method": "r²SCAN", "program": "dft", "energy_above_hull_meV_per_atom": 0, "magnetic_order": "ferromagnetic", "kind_of_order_is_decided_in_this_method": false}, "notes_on_the_results": {"notes": ["The anisotropy is not settled, since the spins' response to spin–orbit coupling could not be solved.", "The remaining notes are on the crystal's structure and ground state.", "The magnetic order is undecided, since the lowest states are too close to rank with confidence. DFT often gives a metal weak moments that the real one lacks, so this one's may not be real."]}, "run_times": {"this_calculation": ["r²SCAN single point with force-theorem magnetic anisotropy, stopped by an error (6 atoms, 432 k-points, spin-polarised): 18 s on 16 vCPUs (AMD EPYC)."]}}